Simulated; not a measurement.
{"formula": "Tl3Bi3US8", "space_group": "R-3m", "property": "refractive index and optical absorption", "method": {"name": "r²SCAN+rVV10 by independent particles, moved to HSE06's gap, without excitons, local fields, phonons or spin–orbit coupling", "program": "dft", "known_error": "In our test on PbTe, whose gap spin–orbit coupling nearly closes, this method falsely made it a solar cell of 28% efficiency."}, "notes": ["Spin–orbit coupling, which is left out, splits a partly filled f shell, and may change the gap and this spectrum markedly.", "The onsets share the error of HSE06's gap. We have no test on such magnets, and in our tests on four magnetic dioxides of actinides HSE06 missed the measured gap by 0.3 eV on average.", "The remaining notes are on the crystal's structure and ground state.", "A partly filled 5f shell has several states in r²SCAN, and a calculation can end in one that is up to 0.1 eV per atom above the lowest, with another gap and another ranking of the magnetic orders.", "The ground state's moments on uranium are the spins alone, without the orbital moments that spin–orbit coupling brings. The real moments on uranium, and their order, may be quite different, or they may vanish.", "r²SCAN puts the filled 5f levels of uranium too high and the empty ones too low, so the real gap may be much wider than r²SCAN's.", "The ground state's band edges weren't searched for again with spin–orbit coupling, so its gap with that may be too wide. The ground state's two gaps alone don't show whether spin–orbit coupling has inverted the bands.", "With spin–orbit coupling a gap in r²SCAN+rVV10 is usually too narrow, unless the bands are inverted, so it needn't be nearer the real one than the gap without.", "r²SCAN+rVV10 can choose the wrong magnetic order, or give one to a crystal that really has none."], "caution": "Some of these results are doubtful; see the notes after them.", "structure": {"cell": {"a": 8.134, "c": 22.221}, "sites": [["Tl", "9d", 0.5, 0, 0.5], ["Bi", "9e", 0.5, 0, 0], ["U", "3a", 0, 0, 0], ["S", "6c", 0, 0, 0.2625], ["S", "18h", 0.1611, 0.8389, 0.0681]], "relaxed_in": "r²SCAN+rVV10", "starting_structure": "a calculated one from the Alexandria database"}, "values": {"refractive_index_at_long_wavelengths": 3.02, "electronic_permittivity": 9.12, "refractive_index_at_589_nm": 3.49, "refractive_index_at_589_nm_by_polarisation": {"across c": 3.51, "along c": 3.44}, "birefringence_at_long_wavelengths": 0.045, "birefringence_at_589_nm": 0.065, "abbe_number": null, "onset_of_direct_absorption_at_1_per_μm_eV": 2.04, "onset_above_band_gap_eV": 0.78, "onset_of_direct_absorption_at_10_per_μm_eV": 2.82, "direct_absorption_at_589_nm_per_μm": 2.0, "efficiency_of_an_ideal_solar_cell_0.5_μm_thick_by_direct_absorption_percent": 17.1}, "ground_state": {"method": "r²SCAN+rVV10", "program": "dft", "energy_above_hull_meV_per_atom": 19, "magnetic_order": "antiferromagnetic", "kind_of_order_is_decided_in_this_method": false}, "notes_on_the_results": {"notes": ["Spin–orbit coupling takes much of r²SCAN+rVV10's gap, so this spectrum, which lacks it, may be far from the real one.", "Every transition is moved up by 0.69 eV, which makes the least direct gap 1.26 eV, as in HSE06. That is also its band gap.", "The transition across r²SCAN+rVV10's least direct gap is forbidden or nearly so: its Kane energy 2|p|²/m is under 0.01 eV. The first transition at that point whose mean Kane energy is 1 eV or more lies 0.80 eV higher.", "Direct absorption that is under 1 per μm, but can still matter in a thick piece, begins at the least direct gap of 1.26 eV.", "The polarisations' onsets lie close together: their spread, from where one reaches 1 per μm to where all do, is 0.04 eV.", "Up to 8 eV, the mean ε₂, smoothed by 0.1 eV, has a peak of 23 at 4.3 eV.", "Light of 589 nm lies above the direct gap, so the index there is the real part of a complex one, which we haven't tested and which can change fast with the wavelength. The mean index rises by 0.3167 from 656 to 486 nm, for an Abbe number of 7.9, which doesn't count, since the crystal absorbs at or near those wavelengths.", "Sunlight (AM1.5G) offers 37.3 mA/cm² above the band gap of 1.26 eV, of which a film 500 nm thick on a mirror, with no reflection at its front, absorbs 19.6. With only the radiative loss of a perfect absorber with that gap, a film's efficiency would be 17.1%. That is as uncertain as the absorption near the edge.", "The shift exceeds the gap that it corrects, so the strength of the absorption near the edge is uncertain. Where that absorption is strong, the index is uncertain too, even at long wavelengths. In a magnet one shift for all transitions is crude, and those within an ion's own shell, which colour many such crystals, are missing. Its magnetic order, with its orbitals, has less symmetry than the given structure, and so adds to any difference between polarisations. Domains, or warmth, would average that part out. With Tl, Bi and uranium, spin–orbit coupling could lower the edge by anything from almost nothing to about 1.2 eV, and no value from this spectrum is corrected for that. If p, d or f levels of Tl, Bi and uranium form a band edge, spin–orbit coupling mixes them, which can brighten a weak or forbidden transition, though not one that parity forbids. r²SCAN+rVV10 misplaces the f levels of uranium, so the transitions from or to them are unreliable.", "The order of its spins splits polarisations that the given structure makes alike, so the spread of the onsets is unsure, and the birefringence may owe something to that order.", "The remaining notes are on the crystal's structure and ground state.", "The magnetic order is undecided, since the lowest states are too close to rank with confidence.", "The gap depends on the order: in r²SCAN+rVV10 and on the same k-points, another state, with a net moment of 2.0 μB per formula unit, has a gap that is 0.12 eV narrower.", "In its magnetic order, a distortion strains the crystal by up to 0.3%, which is averaged out in the structure that is given."]}, "run_times": {"this_property": ["HSE06 single point with band energies, 2 runs (30 atoms, 15 k-points, bands at 6 k-points, spin-polarised): 39 to 48 min each on 32 vCPUs (Intel Xeon).", "PBEsol+U single point, 2 runs (30 atoms, 3 k-points, spin-polarised): 30 s to 13 min each on 4 vCPUs (Intel Xeon).", "PBEsol+U search for the lowest filling of the orbitals (30 atoms, 3 k-points, spin-polarised, light settings): 6.8 min on 4 vCPUs (Intel Xeon).", "r²SCAN+rVV10 single point with independent-particle optics, 2 runs (30 atoms, 64 k-points, spin-polarised): 3.1 min (1 k-point for the optics, 70 empty bands) and 62 min (174 empty bands, k·p interpolation between the k-points) on 16 vCPUs (AMD EPYC).", "Together these used 65 vCPU-hours."]}}